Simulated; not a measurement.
{"formula": "AuAs2", "space_group": "C2/c", "property": "Bader charges", "method": {"name": "r²SCAN, with Bader's analysis of the density", "program": "our DFT code", "known_error": "In our tests on over 100 crystals, our DFT code's and VASP's mean charges of an element differed by 0.01 e in the median, and by about 0.3 e at most, in perchlorates, where our DFT code's match a calculation with all the electrons."}, "notes": ["A Bader charge is not an oxidation state: in a salt it's usually smaller, and in an alloy it also counts how the atoms share the space.", "Our own script averages the atoms' charges, and gives any maximum of the density on a bond between two like atoms of a non-metal or metalloid to those atoms.", "Electrons between the atoms, as in an electride, count as an atom's unless the density has a maximum there.", "The values leave out spin–orbit coupling."], "structure": {"cell": {"a": 7.294, "b": 6.533, "c": 6.556, "beta": 122.91}, "sites": [["Au", "4c", 0.25, 0.25, 0], ["As", "8f", 0.1979, 0.1185, 0.3389]], "relaxed_in": "r²SCAN", "starting_structure": "a calculated one, made by putting other elements into a structure from the Materials Project or the Crystallography Open Database and relaxing it with the learned potential PET-OMat"}, "values": {"mean_charges_e": {"Au": -0.15, "As": 0.08}, "mean_basin_volumes_Å3": {"Au": 23.3, "As": 21.1}}, "ground_state": {"method": "r²SCAN", "program": "our DFT code", "energy_above_hull_meV_per_atom": 5, "magnetic_order": "none"}, "run_times": {"this_property": ["Our DFT code, r²SCAN single point with Bader charges (6 atoms, 704 k-points): 34 s on 4 vCPUs (AMD EPYC)."]}}